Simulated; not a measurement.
{"formula": "Ba2Ga5Sn3", "space_group": "P-4m2", "property": "plasma frequency and Fermi velocity", "method": {"name": "r²SCAN", "program": "The DFT code and BoltzTraP2 26.3.1", "known_error": "In our tests on 28 metals, its plasma frequencies missed the measured ones by 13% in the median and were mostly too high, most of all in the magnets Fe and FeSn, at 1.7 and 2.6 times the measured."}, "notes": ["BoltzTraP2 interpolated the bands from 1281 irreducible k-points. The sums over the Fermi surface are at 300 K, without spin–orbit coupling. The plasma frequency is Drude's, unscreened. All electrons are taken to have one mean free path λ, which isn't calculated. Correlations that make electrons heavier are left out.", "The remaining notes are on the crystal's structure and ground state.", "r²SCAN puts grey tin, the reference for Sn, about 0.1 eV per atom too far below white tin, the metal (against the real difference in Mehl et al., arXiv:2010.07168). So a metal's formation energy can be about 0.1 eV too high for each Sn atom, as our fit to measured intermetallics also finds, with a wide scatter. That changes its energy above the hull only where elemental Sn is a competing phase."], "caution": "The crystal's structure or ground state is in some doubt; see the notes after the results.", "values": {"plasma_frequency_eV": 4.74, "rms_fermi_velocity_1e5_m_per_s": 8.81, "resistivity_times_mean_free_path_1e-16_ohm_m2": 21.4, "lowest_plasma_frequency_eV": 1.3, "highest_plasma_frequency_eV": 5.73, "resistivity_times_mean_free_path_along_best_axis_1e-16_ohm_m2": 14.9, "resistivity_times_mean_free_path_along_worst_axis_1e-16_ohm_m2": 183}, "structure": {"cell": {"a": 4.986, "c": 10.643}, "sites": [["Ba", "2g", 0, 0.5, 0.2331], ["Ga", "1a", 0, 0, 0], ["Ga", "1b", 0.5, 0.5, 0], ["Ga", "1c", 0.5, 0.5, 0.5], ["Ga", "2g", 0, 0.5, 0.8954], ["Sn", "1d", 0, 0, 0.5], ["Sn", "2g", 0, 0.5, 0.6374]], "relaxed_in": "r²SCAN", "starting_structure": "a calculated one from the Alexandria database"}, "ground_state": {"method": "r²SCAN", "program": "dft", "energy_above_hull_meV_per_atom": 77, "magnetic_order": "none"}, "notes_on_the_results": {"notes": ["The plasma frequency is 5.73 eV in the ab plane and 1.30 along c, with a root mean square of 4.74. On their own k-mesh, these sums have 0.29 states per eV and atom at the Fermi level.", "The resistivity times λ is 14.9 × 10⁻¹⁶ Ω m² in the ab plane and 183 along c, with a harmonic mean of 21.4.", "The remaining notes are on the crystal's structure and ground state.", "Another structure of this formula, one from Alexandria in space group C2/c, lies 53 meV per atom below the crystal."]}, "run_times": {"this_property": ["r²SCAN single point with band energies (10 atoms, 192 k-points, bands at 40 k-points): 49 s on 4 vCPUs (Intel Xeon).", "r²SCAN single point with band energies, 8 runs (10 atoms, 192 k-points): from 11 s (bands at 196 k-points) to 44 s (bands at 1,281 k-points) on 16 vCPUs, summing to 3.1 min.", "BoltzTraP2, band interpolation and Boltzmann transport, 5 runs (10 atoms, 5 bands): from 9 s (40 irreducible k-points) to 18 s (1,281 irreducible k-points) on 4 vCPUs (Intel Xeon), summing to 66 s.", "Together these used 58 vCPU-minutes."]}}